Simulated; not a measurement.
{"formula": "V5Ni4Pd", "space_group": "P4/mmm", "property": "magnetocrystalline anisotropy and orbital moments", "method": {"name": "r²SCAN with spin–orbit coupling, in the projected form, by second variation, summed by tetrahedra", "program": "dft", "known_error": "On 20 ferromagnetic metals in our tests, given their measured structures and orders, it had the measured easy direction for 16 and the anisotropy constant within a factor of two for 10, but another order can reverse its sign. r²SCAN has no unique form for spins that can tilt. On 60 random magnets with small cells, in the DFT code but with smearing, older PAW data and coarser k-meshes, the spin–orbit part in its multicollinear form, which we trust less, differed from the projected form's by a median of 21%, and had the other sign for 6. In the projected form, second variation came within 10% of self-consistent runs for 56 of the 58 of those that had both."}, "notes": ["In the calculated order, spins are opposed in all of the V1–V1 pairs at 2.56 Å and in all of the V2–V2 pairs at 2.56 Å. An element's sites are numbered as they come in the structure. The real crystal's pattern can be another.", "The anisotropy is for 0 K, and includes the dipolar energy. We haven't tested the orbital moments against measurements."], "caution": "The crystal's structure or ground state is in some doubt; see the notes after the results.", "values": {"anisotropy_constant_MJ_per_m3": 0.062, "anisotropy_energy_meV_per_magnetic_atom": 0.0095, "easy_axis": "c", "direction_is_clear_of_the_k_point_error": true, "orbital_moments_μB": {"spins along c": {"V1": -0.011, "V2": -0.011, "V3": -0.01}, "spins along a": {"V1": -0.004, "V2": -0.004, "V3": -0.005}}}, "structure": {"cell": {"a": 2.559, "c": 18.605}, "sites": [["V", "1a", 0, 0, 0], ["V", "2g", 0, 0, 0.1953], ["V", "2g", 0, 0, 0.3902], ["Ni", "2h", 0.5, 0.5, 0.0978], ["Ni", "2h", 0.5, 0.5, 0.2937], ["Pd", "1d", 0.5, 0.5, 0.5]], "relaxed_in": "r²SCAN", "starting_structure": "a calculated one from the Alexandria database"}, "ground_state": {"method": "r²SCAN", "program": "dft", "energy_above_hull_meV_per_atom": 51, "magnetic_order": "antiferromagnetic", "kind_of_order_is_decided_in_this_method": false}, "notes_on_the_results": {"notes": ["Spin–orbit coupling is added to the collinear state by second variation. In r²SCAN the spin moments within atomic spheres are V1 ±0.68, V2 ±0.70, V3 ±0.72 μB.", "The easy axis is c. Spins at right angles to it, along a, cost 0.0095 meV per magnetic atom more, so K = 0.062 MJ/m³, to within about 0.006 from the k-points and how they are summed.", "In meV per magnetic atom, the energy along a less that along c is made of +0.0054 from spin–orbit coupling in second variation with smearing, −0.0004 from removing the smearing and +0.0045 from the dipolar fields between the atoms (without a sample's shape). Half the change in each element's spin–orbit energy is V +0.0053, Ni −0.0024, Pd +0.0018. That splits what two elements cause together equally between them, and would add up to the first part if second order were exact.", "Orbital moments are means over a site's atoms, projected on orthogonalised (Löwdin) atomic orbitals, in second variation, and positive where parallel to the atom's spin.", "The dipolar part is summed over the spin density of the run without spin–orbit coupling. It leaves out each atom's field on itself, taking an atom to be all the points that lie nearest to it. With touching spheres as the atoms, it would be +0.0046 meV per magnetic atom, in place of +0.0045.", "In its projected form, r²SCAN sees the spin density only along the direction that is being tested, so a tilt of the spins away from that direction has no exchange field.", "The finest k-mesh has 1,296 points. The directions' energies are summed on it by tetrahedra, which have no smearing but converge more slowly with the k-mesh. The density, the spin and orbital moments and the elements' shares have a Gaussian smearing of 0.1 eV. The PAW data and the cutoff, of 528 eV, are the defaults of the DFT code.", "The remaining notes are on the crystal's structure and ground state.", "DFT often gives a metal weak moments that the real one lacks, so this one's may not be real."]}, "run_times": {"this_property": ["r²SCAN single point (20 atoms, 162 k-points, spin-polarised): 79 s on 8 vCPUs (Intel Xeon).", "NumPy and SciPy, dipolar sum over the spin density: 16 s on 8 vCPUs (Intel Xeon).", "r²SCAN single point with force-theorem magnetic anisotropy, continued from the converged state, 2 runs (20 atoms, 162 k-points, spin-polarised): 3.9 min and 11 min (1,296-point k-mesh for the non-self-consistent bands) on 8 vCPUs (Intel Xeon).", "Together these used 2.2 vCPU-hours."]}}